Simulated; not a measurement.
{"formula": "ZrRh6In5", "space_group": "Cmmm", "property": "orbital make-up of the electronic states", "method": {"name": "r²SCAN, with Löwdin's projections of the states", "program": "our DFT code", "known_error": "In our tests on 61 crystals, our DFT code and VASP agreed within 0.05 eV on a centre and 1 point on a share nine times in ten, but another choice of orbitals often changes a share by 10 to 60% of itself, and typically moves a centre by 0.1 eV, or by 0.3 for an early metal's d and 0.7 for a metal's p."}, "notes": ["Our DFT code projects the states on free atoms' orbitals, made orthogonal by Löwdin's method, and our own script averages over energy, so counts and shares are approximate.", "A shell's centre is the mean energy of the middle 80% of its filled states, over all its element's atoms, and its marks are the means around their 10% and 90% points. Its count includes its share of the bonds, so a formally empty shell has one too.", "Energies are from the Fermi level, and states are counted down to −12 eV, or −17 for Zr 4d, In 5s and In 5p. A shell may have gaps between its marks, so its centre is a mean and needn't be a level. Weight in a distant band can pull a mark far out, and the centre too.", "Densities of states are of both spins, and are converged to about 5%, except beside narrow peaks and in dips. Those at the Fermi level are averaged over about 0.1 eV, so beside a steep edge they take in its tail.", "The rest of the states lies in shells that aren't named, such as most elements' outer s, or in no orbital, as between the atoms. Most metals' empty p shells aren't projected on, so their neighbours' counts and shares take in part of that weight.", "These states are calculated without spin–orbit coupling, which would split In 5p."], "structure": {"cell": {"a": 4.419, "b": 13.262, "c": 6.801}, "sites": [["Zr", "2a", 0, 0, 0], ["Rh", "4l", 0, 0.5, 0.2493], ["Rh", "8n", 0, 0.1663, 0.2494], ["In", "2d", 0, 0, 0.5], ["In", "4i", 0, 0.3335, 0], ["In", "4j", 0, 0.3343, 0.5]], "relaxed_in": "r²SCAN", "starting_structure": "a calculated one from the Alexandria database"}, "values": {"filled_shells": {"Zr 4d": {"electrons_per_atom": 2.8, "centre_eV": -3.28, "lower_mark_eV": -5.7, "upper_mark_eV": -1.2}, "Rh 4d": {"electrons_per_atom": 8.5, "centre_eV": -2.65, "lower_mark_eV": -4.5, "upper_mark_eV": -1.3}, "In 5s": {"electrons_per_atom": 1.0, "centre_eV": -6.97, "lower_mark_eV": -9.1, "upper_mark_eV": -3.8}, "In 5p": {"electrons_per_atom": 2.0, "centre_eV": -4.04, "lower_mark_eV": -7.5, "upper_mark_eV": -1.3}}, "states_at_the_fermi_level_per_eV_per_atom": 0.3, "mean_states_per_eV_per_atom_in_ranges_from_the_fermi_level": {"−1.5 to 0 eV": 0.47, "−0.3 to 0 eV": 0.29, "0 to 0.3 eV": 0.38, "0 to 1.5 eV": 0.47}, "shares_at_the_fermi_level_percent": {"Rh 4d": 58, "In 5p": 23, "Zr 4d": 8, "In 5s": 4, "the rest": 7}, "states_at_the_fermi_level_per_eV_per_atom_of_its_element": {"Zr 4d": 0.29, "Rh 4d": 0.34, "In 5s": 0.026, "In 5p": 0.16}}, "ground_state": {"method": "r²SCAN", "program": "our DFT code", "energy_above_hull_meV_per_atom": 0, "magnetic_order": "none"}, "notes_on_the_results": {"notes": ["Within 1.5 eV of the Fermi level the density of states, per eV and atom and averaged over about 0.1 eV, is highest (1.43) at the lower end of that range. Within 1.5 eV of the Fermi level it is lowest (0.28) at −0.10 eV."]}, "run_times": {"this_property": ["Our DFT code, r²SCAN single point with density of states (12 atoms, 405 k-points, 2,560-point k-mesh for the density of states): 58 s on 16 vCPUs (AMD EPYC)."]}}